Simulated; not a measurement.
{"formula": "LaMnRuGe2", "space_group": "I-4m2", "property": "plasma frequency and Fermi velocity", "method": {"name": "r²SCAN", "program": "The DFT code and BoltzTraP2 26.3.1", "known_error": "In our tests on 28 metals, its plasma frequencies missed the measured ones by 13% in the median and were mostly too high, most of all in the magnets Fe and FeSn, at 1.7 and 2.6 times the measured."}, "notes": ["BoltzTraP2 interpolated the bands from 187 irreducible k-points. The sums over the Fermi surface are at 300 K, without spin–orbit coupling. The plasma frequency is Drude's, unscreened. All electrons are taken to have one mean free path λ, which isn't calculated. Correlations that make electrons heavier are left out.", "These are the figures of the magnetic order that is given, and can change much with that order.", "The remaining notes are on the crystal's structure and ground state.", "r²SCAN can give a metal moments that are too large, or that the real one lacks, and can choose the wrong order."], "structure": {"cell": {"a": 4.141, "c": 10.987}, "sites": [["La", "2a", 0, 0, 0], ["Mn", "2c", 0, 0.5, 0.25], ["Ru", "2d", 0, 0.5, 0.75], ["Ge", "4e", 0, 0, 0.3752]], "relaxed_in": "r²SCAN", "starting_structure": "a calculated one from the Open Quantum Materials Database"}, "values": {"plasma_frequency_eV": 3.24, "rms_fermi_velocity_1e5_m_per_s": 4.9, "resistivity_times_mean_free_path_1e-16_ohm_m2": 23.5, "lowest_plasma_frequency_eV": 2.99, "highest_plasma_frequency_eV": 3.69, "resistivity_times_mean_free_path_along_best_axis_1e-16_ohm_m2": 18.2, "resistivity_times_mean_free_path_along_worst_axis_1e-16_ohm_m2": 27.5, "spin_polarisation_of_current_percent": 39}, "ground_state": {"method": "r²SCAN", "program": "dft", "energy_above_hull_meV_per_atom": 17, "magnetic_order": "ferromagnetic"}, "notes_on_the_results": {"notes": ["The plasma frequency is 2.99 eV in the ab plane and 3.69 along c, with a root mean square of 3.24.", "The resistivity times λ is 27.5 × 10⁻¹⁶ Ω m² in the ab plane and 18.2 along c, with a harmonic mean of 23.5.", "The mean plasma frequency is 2.70 eV for the majority spin and 1.79 eV for the minority spin, which add in squares. In these sums the two spins have 0.21 and 0.10 states per eV and atom, with root-mean-square velocities of 4.96 and 4.76 × 10⁵ m/s. With one relaxation time, the current's spin polarisation is 39%, in favour of the majority spin."]}, "run_times": {"this_property": ["r²SCAN single point with band energies (5 atoms, 1,152 k-points, bands at 89 k-points, spin-polarised): 43 s on 4 vCPUs (AMD EPYC).", "r²SCAN single point with band energies, 2 runs (5 atoms, 1,152 k-points, spin-polarised): 22 s (bands at 187 k-points) and 24 s (bands at 320 k-points) on 16 vCPUs (AMD EPYC).", "BoltzTraP2, band interpolation and Boltzmann transport, 2 runs (5 atoms, 7 bands): 6 s (187 irreducible k-points) and 7 s (89 irreducible k-points) on 4 vCPUs (AMD EPYC).", "Together these used 16 vCPU-minutes."]}}